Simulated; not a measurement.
{"formula": "Mg11Pt4In9", "space_group": "Cmmm", "property": "plasma frequency and Fermi velocity", "method": {"name": "r²SCAN", "program": "The DFT code and BoltzTraP2 26.3.1", "known_error": "In our tests on 28 metals, its plasma frequencies missed the measured ones by 13% in the median and were mostly too high, most of all in the magnets Fe and FeSn, at 1.7 and 2.6 times the measured."}, "notes": ["BoltzTraP2 interpolated the bands from 10032 irreducible k-points. The sums over the Fermi surface are at 300 K, without spin–orbit coupling. The plasma frequency is Drude's, unscreened. All electrons are taken to have one mean free path λ, which isn't calculated. Correlations that make electrons heavier are left out."], "values": {"plasma_frequency_eV": 5.18, "rms_fermi_velocity_1e5_m_per_s": 8.29, "resistivity_times_mean_free_path_1e-16_ohm_m2": 16.3, "lowest_plasma_frequency_eV": 4.58, "highest_plasma_frequency_eV": 6.14, "resistivity_times_mean_free_path_along_best_axis_1e-16_ohm_m2": 12.6, "resistivity_times_mean_free_path_along_worst_axis_1e-16_ohm_m2": 19.4}, "structure": {"cell": {"a": 13.75, "b": 20.485, "c": 3.489}, "sites": [["Mg", "2a", 0, 0, 0], ["Mg", "4g", 0.3134, 0, 0], ["Mg", "4i", 0, 0.1574, 0], ["Mg", "4i", 0, 0.3741, 0], ["Mg", "8p", 0.2461, 0.1709, 0], ["Pt", "8q", 0.1497, 0.3996, 0.5], ["In", "2c", 0.5, 0, 0.5], ["In", "8q", 0.1091, 0.2609, 0.5], ["In", "8q", 0.1457, 0.0742, 0.5]], "relaxed_in": "r²SCAN", "starting_structure": "a calculated one from the Alexandria database"}, "ground_state": {"method": "r²SCAN", "program": "dft", "energy_above_hull_meV_per_atom": 48, "magnetic_order": "none"}, "notes_on_the_results": {"notes": ["The plasma frequency is 6.14 eV along c, 4.67 along b and 4.58 along a, with a root mean square of 5.18. On their own k-mesh, these sums have 0.31 states per eV and atom at the Fermi level.", "The resistivity times λ is 12.6 × 10⁻¹⁶ Ω m² along c, 18.9 along a and 19.4 along b, with a harmonic mean of 16.3."]}, "run_times": {"this_property": ["r²SCAN single point with band energies, 28 runs (24 atoms, 108 k-points): from 14 s (bands at 36 k-points) to 2.1 min (bands at 912 k-points) on 16 vCPUs, summing to 38 min.", "BoltzTraP2, band interpolation and Boltzmann transport, 5 runs (24 atoms): from 3 s (12 bands, 36 irreducible k-points) to 17 s (13 bands, 1,350 irreducible k-points) on 4 vCPUs (Intel Xeon), summing to 42 s.", "BoltzTraP2, band interpolation and Boltzmann transport, 2 runs (24 atoms, 13 bands): 54 s (3,800 irreducible k-points) and 8.4 min (10,032 irreducible k-points) on 32 vCPUs.", "Together these used 15 vCPU-hours."]}}